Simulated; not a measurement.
{"formula": "Bi7O5F11", "space_group": "C2", "property": "relaxed structure and ground state", "method": {"name": "AM05", "program": "VASP 6.6.1", "in_general": "The crystal is relaxed with density functional theory in VASP, a plane-wave PAW code, using AM05, a GGA functional, with spin. DFT starts from a learned potential's guess (PET-MAD or PET-OMat) where that lies near the starting structure, and from the starting structure too where the guess goes far. A few collinear magnetic orders are tried wherever a moment survives, and the relaxation keeps the starting symmetry unless such an order lowers it. All this is at 0 K, for perfectly ordered crystals, without zero-point energy, spin–orbit coupling, a Hubbard U or long-range dispersion forces. VASP gives the energies, forces and stresses, and our own optimiser moves the atoms and the cell, with the stress corrected for the finite cutoff.", "caveats": ["Spin–orbit coupling, which is left out, may narrow this gap. In our tests on 266 insulators with bismuth, pooled over methods from PBE and r²SCAN to hybrids and G₀W₀, it took 0.45 eV off the gap in the median, and up to 1.7."]}, "values": {"volume_Å3_per_atom": 15.09, "density_g_per_cm3": 8.38, "band_gap_eV": 4.0, "least_direct_gap_eV": 4.01, "magnetic_order": "none"}, "structure": {"cell": {"a": 13.494, "b": 5.618, "c": 9.203, "beta": 95.78}, "sites": [["Bi", "2a", 0, 0, 0], ["Bi", "4c", 0.0681, 0.6097, 0.712], ["Bi", "4c", 0.1265, 0.02, 0.4223], ["Bi", "4c", 0.1928, 0.5995, 0.1382], ["O", "2b", 0, 0.8082, 0.5], ["O", "4c", 0.0586, 0.8265, 0.2249], ["O", "4c", 0.1065, 0.7327, 0.9483], ["F", "2b", 0, 0.2993, 0.5], ["F", "4c", 0.0598, 0.3375, 0.2175], ["F", "4c", 0.1454, 0.9637, 0.6902], ["F", "4c", 0.1788, 0.2467, 0.9836], ["F", "4c", 0.1909, 0.6612, 0.4649], ["F", "4c", 0.2478, 0.96, 0.2472]], "relaxed_in": "AM05", "starting_structure": "a measured one from the Crystallography Open Database", "before_relaxation": {"space_group": "C2", "cell": {"a": 13.524, "b": 5.529, "c": 9.189, "beta": 96.17}, "sites": [["Bi", "2a", 0, 0, 0], ["Bi", "4c", 0.0689, 0.6034, 0.7129], ["Bi", "4c", 0.1258, 0.0182, 0.4208], ["Bi", "4c", 0.1939, 0.5904, 0.1396], ["O", "2b", 0, 0.7394, 0.5], ["O", "4c", 0.076, 0.8084, 0.23], ["O", "4c", 0.101, 0.7234, 0.958], ["F", "2b", 0, 0.3204, 0.5], ["F", "4c", 0.053, 0.3134, 0.215], ["F", "4c", 0.141, 0.9934, 0.703], ["F", "4c", 0.181, 0.2354, 0.983], ["F", "4c", 0.195, 0.6744, 0.446], ["F", "4c", 0.245, 0.9864, 0.233]]}}, "measured": ["Measured at 293 K: a = 13.524 Å, b = 5.529 Å, c = 9.189 Å and β = 96.17° (European Journal of Solid State and Inorganic Chemistry 31, 943, 1994; COD 6000685). The relaxed volume is 1.6% larger. In the measured cell, the relaxed fractional coordinates put the farthest atom 0.36 Å from its measured place. One F atom's nearest neighbours in the measured crystal include O at 2.32 Å, and in the relaxed one those two lie 2.86 Å apart."], "notes_on_the_results": {"notes": ["Relaxed Bi₇O₅F₁₁: space group C2, 23 atoms in the primitive cell, 15.09 Å³ per atom, 8.38 g/cm³", "Neighbours: Bi1 has 4 O (2 at 2.17 and 2 at 2.35 Å) and 4 F (2 at 2.80 and 2 at 2.82 Å). Bi2 has 3 O (1 at 2.22, 1 at 2.29 and 1 at 2.35 Å) and 4 F at 2.26 to 2.71 Å [1 more F at 2.96 Å]. Bi3 has 6 F at 2.21 to 2.70 Å and 2 O at 2.23 and 2.26 Å. Bi4 has 2 O at 2.14 and 2.41 Å and 5 F at 2.31 to 2.67 Å [1 more F at 3.03 Å]. O1 and O2 have 4 Bi at 2.22 to 2.41 Å. O3 has 3 Bi (1 at 2.14, 1 at 2.17 and 1 at 2.29 Å). F1 and F2 have 4 Bi at 2.44 to 2.82 Å. F3 and F6 have 3 Bi at 2.26 to 2.67 Å. F4 has 3 Bi (1 at 2.31, 1 at 2.44 and 1 at 2.80 Å, the nearest two 124° apart). F5 has 2 Bi at 2.21 and 2.70 Å (132° apart). The shortest Bi–Bi distance is 3.58 Å.", "DFT ends in this structure both from the starting structure and from a learned potential's guess.", "Elemental O couldn't be calculated in AM05, so there is no formation energy.", "Elemental F couldn't be calculated in AM05, so there is no formation energy.", "Magnetism: no moments survive from a start with parallel spins.", "Band gap (AM05): 4.00 eV, indirect, from a point near k = (0.78, 0, 0.28) to the zone-boundary point k = (0, 0, 0.5). The least direct gap is 4.01 eV, at the zone-boundary point k = (1, 0, 0). Spin–orbit coupling, which is left out, may narrow this gap. In our tests on 266 insulators with bismuth, pooled over methods from PBE and r²SCAN to hybrids and G₀W₀, it took 0.45 eV off the gap in the median, and up to 1.7. Here k is in the reciprocal axes of the conventional cell."]}, "run_times": {"this_calculation": ["The learned potential PET-MAD, first guess at the structure, which DFT may not use (23 atoms): 12 s on 4 vCPUs (AMD EPYC).", "VASP, AM05 single point, 3 runs (23 atoms): from 63 s (16 k-points, spin-polarised, light settings) to 3.0 min (72 k-points) on 32 vCPUs, summing to 5.5 min.", "The learned potential PET-OMat, finite-difference Hessian to precondition DFT's relaxation, 2 runs (23 atoms): 13 to 14 s each on 4 vCPUs (AMD EPYC).", "VASP, AM05 relaxation, 2 runs (23 atoms): 4.0 min (16 k-points, 4 steps) and 10 min (12 k-points, 11 steps) on 32 vCPUs (AMD EPYC).", "VASP, AM05 single point with band energies (23 atoms, 30 k-points, bands at 132 k-points): 8.8 min on 32 vCPUs (AMD EPYC).", "Together these used 15 vCPU-hours."]}}